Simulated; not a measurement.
{"formula": "CeFe4Al8", "space_group": "I4/mmm", "property": "magnetic moments under pressure", "method": {"name": "r²SCAN, from cells of slightly less and more volume with the shape and atoms relaxed, at 0 K", "program": "dft", "known_error": "In our tests of r²SCAN on three strongly magnetic metals, the net moment's fall with pressure was within 12% of the measured one in two of them, but three times too small in YFe₂, and in 29 crystals whose d ln m/d ln V was 1 or more, another meta-GGA found no magnetic order in half, and typically differed by a factor of two in the rest."}, "notes": ["The remaining notes are on the crystal's structure and ground state.", "r²SCAN leaves the 4f electron of trivalent Ce at the Fermi level, which can make an insulator a metal. A partly filled 4f shell has several states in r²SCAN, and a calculation can end in one that is up to 0.1 eV per atom above the lowest.", "r²SCAN can give a metal moments that are too large, or that the real one lacks, and can choose the wrong order."], "structure": {"cell": {"a": 8.799, "c": 4.982}, "sites": [["Ce", "2a", 0, 0, 0], ["Fe", "8f", 0.25, 0.25, 0.25], ["Al", "8i", 0.3451, 0, 0], ["Al", "8j", 0.2769, 0.5, 0]], "relaxed_in": "r²SCAN", "starting_structure": "a calculated one from the Materials Project"}, "values": {"log_moment_slope_with_log_volume": 1.8, "hydrostatic_bulk_modulus_GPa": 112}, "ground_state": {"method": "r²SCAN", "program": "dft", "energy_above_hull_meV_per_atom": 0, "magnetic_order": "ferrimagnetic"}, "notes_on_the_results": {"notes": ["With 2% less and more volume (steps of 0.02 in ln V), and the shape and atoms relaxed, in the same magnetic order, the pressure changes by +2.35 and −2.14 GPa, which is a bulk modulus of 112 GPa. Each 1% of volume changes a by 0.33% and c by 0.33%.", "The integral of the spin density's size, which is 0.79 μB per atom, changes by −3.64% when squeezed and by +3.57% when stretched, so d ln m/d ln V is 1.80. The net moment changes by −0.070 and +0.050 μB per formula unit."]}, "run_times": {"this_property": ["r²SCAN relaxation in a fixed cell, 6 runs (13 atoms, 500 k-points, spin-polarised): from 55 s (1 step) to 2.0 min (3 steps) on 16 vCPUs (AMD EPYC), summing to 8.7 min."]}}